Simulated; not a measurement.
{"formula": "Pd2AuSn4", "space_group": "R-3m", "property": "relaxed structure and formation energy", "method": {"name": "r²SCAN", "program": "dft", "known_error": "On alloys and other crystals with few anions or none in our tests, it missed measured formation enthalpies by 0.05 eV per atom and volumes by 1.5% on average. Its competing phases and elements may have used one too. Put on one zero, their energies agreed within 0.13 meV per atom in nine of ten, but about one magnetic run in fifty ended in another state."}, "notes": ["A learned potential took the relaxation's first steps, and DFT finished it. No distortion of lower symmetry was looked for, except any that an order of spins or orbitals brings, so the crystal may be unstable against one.", "The values with spin–orbit coupling rest on a further run, with no atom moved. All the others leave it out.", "The hull is built from a list of measured and predicted phases of these elements, in the same method. Most of those were relaxed by a learned potential and then loosely by DFT, which in a few left the potential's cell as it was.", "In our tests the cohesive energies of 22 transition metals missed by 0.4 eV per atom on average, and a compound carries its elements' errors in proportion.", "The states at the Fermi level are averaged over about 0.1 eV.", "A label such as Sn1 counts that element's sites, in the structure's order.", "The formation energy is relative to fcc Pd (ferromagnetic in r²SCAN, unlike the real metal; the moments lower that metal by about 10 meV per Pd atom), fcc Au and grey Sn.", "Our list of phases has no other structure of this formula, so none was compared.", "r²SCAN puts grey tin, the reference for Sn, about 0.1 eV per atom too far below white tin, the metal (against the real difference in Mehl et al., arXiv:2010.07168). So a metal's formation energy can be about 0.1 eV too high for each Sn atom, as our fit to measured intermetallics also finds, with a wide scatter. That changes its energy above the hull only where elemental Sn is a competing phase."], "structure": {"cell": {"a": 4.364, "c": 27.99}, "sites": [["Pd", "6c", 0, 0, 0.0994], ["Au", "3a", 0, 0, 0], ["Sn", "6c", 0, 0, 0.1993], ["Sn", "6c", 0, 0, 0.3848]], "relaxed_in": "r²SCAN", "before_relaxation": {"source": "a calculated one from the Alexandria database", "space_group": "R-3m", "cell": {"a": 4.412, "c": 28.254}, "sites": [["Pd", "6c", 0, 0, 0.0996], ["Au", "3a", 0, 0, 0], ["Sn", "6c", 0, 0, 0.1996], ["Sn", "6c", 0, 0, 0.3851]]}}, "values": {"formation_energy_eV_per_atom": -0.334, "energy_above_hull_meV_per_atom": 0, "cohesive_energy_eV_per_atom": 3.86, "band_gap_eV": 0.0, "states_at_fermi_level_per_eV_per_atom": 0.34, "unenhanced_sommerfeld_coefficient_mJ_per_K2_per_mol_of_atoms": 0.8, "density_g_per_cm3": 9.55, "volume_Å3_per_atom": 21.99, "magnetic_order": "none", "formation_energy_with_spin_orbit_eV_per_atom": -0.332, "band_gap_with_spin_orbit_eV": 0.0, "states_at_fermi_level_with_spin_orbit_per_eV_per_atom": 0.34, "dimensions_of_bonding": 3, "is_polar": false, "nearest_neighbours_Å": {"Pd–Sn": 2.7, "Pd–Au": 2.78}, "neighbours": {"Pd": "7 Sn (3 at 2.70, 1 at 2.80 and 3 at 2.85 Å) and 1 Au at 2.78 Å", "Au": "2 Pd at 2.78 Å and 6 Sn at 2.90 Å", "Sn1": "4 Pd (3 at 2.70 and 1 at 2.80 Å) and 6 Sn (3 at 3.11 and 3 at 3.42 Å)", "Sn2": "3 Pd at 2.85 Å, 3 Au at 2.90 Å and 3 Sn at 3.42 Å"}, "lowest_mixture_of_other_formulas": [{"formula": "PdAuSn2", "space_group": "P-3m1", "share_of_atoms": 0.571, "formation_energy_eV_per_atom": -0.327, "structure_is_from": "the Materials Project"}, {"formula": "PdSn2", "space_group": "Fm-3m", "share_of_atoms": 0.429, "formation_energy_eV_per_atom": -0.338, "structure_is_by_analogy": true}], "energy_above_that_mixture_meV_per_atom": -2}, "notes_on_the_results": {"notes": ["The PdSn₂ in the mixture lies 7 meV per atom below a measured form, which is in space group I4_1/acd (COD 1536200).", "The relaxed crystal is itself among the listed phases, one built by analogy with a form of Ni₂AuSn₄.", "No lower state came from starting with parallel spins."]}, "run_times": {"relaxation_and_ground_state": ["The learned potential PET-MAD, first guess at the structure, which DFT may not use (7 atoms): 17 s on 4 vCPUs (AMD EPYC).", "r²SCAN single point, 5 runs (7 atoms): from 8 s (64 k-points, spin-polarised) to 24 s (722 k-points) on 4 vCPUs (AMD EPYC), summing to 67 s.", "r²SCAN relaxation, 2 runs (7 atoms, 4 steps): 10 s (722 k-points) and 11 s (338 k-points) on 16 vCPUs (AMD EPYC).", "r²SCAN single point with band energies (7 atoms, 392 k-points, bands at 156 k-points): 34 s on 4 vCPUs (AMD EPYC).", "r²SCAN single point with density of states (7 atoms, 196 k-points, 1,568-point k-mesh for the density of states): 20 s on 4 vCPUs (AMD EPYC).", "r²SCAN+SOC single point with density of states (7 atoms, 196 k-points, 1,568-point k-mesh for the density of states): 24 s on 16 vCPUs (Intel Xeon).", "Together these used 21 vCPU-minutes."]}}